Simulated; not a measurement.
{"formula": "ZnFeF5·2H2O", "space_group": "Imma", "property": "Bader charges", "method": {"name": "r²SCAN+U (U = 2.5 eV on Fe), with Bader's analysis of the density", "program": "our DFT code", "known_error": "In our tests on over 100 crystals, our DFT code's and VASP's mean charges of an element differed by 0.01 e in the median, and by about 0.3 e at most, in perchlorates, where our DFT code's match a calculation with all the electrons."}, "notes": ["A Bader charge is not an oxidation state: in a salt it's usually smaller, and in an alloy it also counts how the atoms share the space.", "Our own script averages the atoms' charges, and gives any maximum of the density on a bond between two like atoms of a non-metal or metalloid to those atoms.", "The remaining notes are on the crystal's structure and ground state.", "A measured crystal that otherwise matches it is reported with a distortion to a lower symmetry, which the calculated one lacks.", "In our tests on five chlorides and bromides, the gap in r²SCAN with a U was up to 1.5 eV too narrow. We have tested no fluoride, whose gap may be several eV too narrow.", "r²SCAN+U can choose the wrong magnetic order, or give one to a crystal that really has none."], "values": {"mean_charges_e": {"Zn": 1.53, "Fe": 2.16, "O": -1.23, "H": 0.65, "F": -0.76}, "mean_basin_volumes_Å3": {"Zn": 8.6, "Fe": 7.2, "O": 16.4, "H": 1.8, "F": 14.1}}, "structure": {"cell": {"a": 7.489, "b": 10.811, "c": 6.45}, "sites": [["Zn", "4a", 0, 0, 0], ["Fe", "4c", 0.25, 0.25, 0.25], ["O", "8h", 0, 0.0565, 0.7012], ["H", "16j", 0.1044, 0.0836, 0.6239], ["F", "4e", 0, 0.25, 0.3334], ["F", "16j", 0.2058, 0.1233, 0.0451]], "relaxed_in": "r²SCAN+U (U = 2.5 eV on Fe)", "starting_structure": "a measured one from the Crystallography Open Database"}, "ground_state": {"method": "r²SCAN+U", "program": "our DFT code", "energy_above_hull_meV_per_atom": 0, "magnetic_order": "antiferromagnetic"}, "notes_on_the_results": {"notes": ["The basins leave out 3% of the cell, where the density is under 0.001 electrons per bohr³.", "The remaining notes are on the crystal's structure and ground state.", "The crystal's relaxation began in space group Imm2 with 26 atoms in the primitive cell, and ended within 0.03 Å of the higher symmetry of space group Imma."]}, "run_times": {"this_property": ["Our DFT code, r²SCAN+U single point with Bader charges (26 atoms, 144 k-points, spin-polarised): 42 s on 16 vCPUs (AMD EPYC)."]}}